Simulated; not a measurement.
{"formula": "La2NiRhSi4", "space_group": "Amm2", "property": "electric field gradients and quadrupole couplings", "method": {"name": "r²SCAN", "program": "our DFT code", "known_error": "In our tests on 74 crystals, none a known magnet or with a U, 83 quadrupole couplings lay typically 10% from the measured ones, but small ones can be far off, and in four salts with nearly degenerate d orbitals Fe's Mössbauer splittings were mostly 1.6 to 3 times too large."}, "notes": ["The gradients are for atoms at rest. Vzz is the tensor's principal value of largest size. A coupling is the size of eQVzz/h, for the isotope's tabulated quadrupole moment Q (Stone, IAEA, INDC(NDS)-0833, 2021). A site's number counts its element's sites in the structure's order.", "The gradient at Ni is less sure than the known error says. In our repeats of gradients over 0.3 × 10²¹ V/m² that passed our other checks, our DFT code's and VASP's sizes differed by over a quarter at 17 of 48 sites of Ni and 12 of 44 of Ir, against 4% of all others.", "The gradients are those of the magnetic state, whose order, uneven filling of the orbitals or slight distortion can give a site a gradient or an asymmetry that the structure's symmetry forbids. Where it makes a site's atoms differ, the largest is given. An NQR line leaves out the hyperfine field of that order, which would split it."], "caution": "Some of these results are doubtful; see the notes after them.", "values": {"sites": {"La1": {"Vzz_1e21_V_per_m2": 2.91, "asymmetry": 0.14, "Vzz_axis": "along b", "isotope": "139La", "quadrupole_coupling_size_MHz": 14.5, "highest_NQR_line_MHz": 3.1}, "La2": {"Vzz_1e21_V_per_m2": -2.07, "asymmetry": 0.65, "Vzz_axis": "along c", "isotope": "139La", "quadrupole_coupling_size_MHz": 10.3, "highest_NQR_line_MHz": 2.11}, "Ni": {"Vzz_1e21_V_per_m2": -3.7, "asymmetry": 0.02, "isotope": "61Ni", "quadrupole_coupling_size_MHz": 14.5, "highest_NQR_line_MHz": 7.25}, "Rh": {"Vzz_1e21_V_per_m2": -5.37, "asymmetry": 0.04}, "Si1": {"Vzz_1e21_V_per_m2": -3.17, "asymmetry": 0.45}, "Si2": {"Vzz_1e21_V_per_m2": 3.35, "asymmetry": 0.8}, "Si3": {"Vzz_1e21_V_per_m2": 3.65, "asymmetry": 0.06}, "Si4": {"Vzz_1e21_V_per_m2": -3.42, "asymmetry": 0.4}}}, "structure": {"cell": {"a": 4.103, "b": 4.229, "c": 17.149}, "sites": [["La", "2a", 0, 0, 0], ["La", "2b", 0.5, 0, 0.2071], ["Ni", "2a", 0, 0, 0.3532], ["Rh", "2b", 0.5, 0, 0.854], ["Si", "2a", 0, 0, 0.6408], ["Si", "2a", 0, 0, 0.7859], ["Si", "2b", 0.5, 0, 0.4211], ["Si", "2b", 0.5, 0, 0.5663]], "relaxed_in": "r²SCAN", "starting_structure": "a calculated one from the Open Quantum Materials Database"}, "ground_state": {"method": "r²SCAN", "program": "our DFT code", "energy_above_hull_meV_per_atom": 51, "magnetic_order": "ferromagnetic", "kind_of_order_is_decided_in_this_method": false}, "notes_on_the_results": {"notes": ["At Ni, Rh, Si1, Si2, Si3 and Si4, a coarser mesh of k-points may change the gradient by up to a quarter, or by 0.04 × 10²¹ V/m² where it is small.", "Where the asymmetry is near 1, Vzz's sign and axis say little.", "The remaining notes are on the crystal's structure and ground state.", "The magnetic order is undecided, since the lowest states are too close to rank with confidence. DFT often gives a metal weak moments that the real one lacks, so this one's may not be real."]}, "run_times": {"this_property": ["Our DFT code, r²SCAN single point with electric field gradients, 2 runs (8 atoms, spin-polarised): 81 s (1,200 k-points) and 97 s (2,720 k-points) on 16 vCPUs (AMD EPYC)."]}}